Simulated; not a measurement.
{"formula": "YBO3", "space_group": "P-1", "property": "spin–orbit splittings at the band edges", "method": {"name": "r²SCAN with spin–orbit coupling", "program": "dft", "known_error": "In our tests on 11 semiconductors with no atom heavier than tellurium, r²SCAN's split-off energies were typically 5% under the measured ones (in Carrier and Wei, arXiv:cond-mat/0403409), while its gaps are usually too narrow, and its spin splittings have had only one test against measurement (Sakano et al., arXiv:1205.3005)."}, "notes": ["The bands, and so the gap, were made self-consistent with spin–orbit coupling, with no atom moved.", "The crystal has an inversion, which with time reversal keeps every level twofold, so no band's spins are split.", "Coordinates of k are in the reciprocal axes of the conventional cell.", "The remaining notes are on the crystal's structure and ground state.", "The gap in r²SCAN is typically 20 to 30% too narrow, by our tests."], "structure": {"cell": {"a": 6.132, "b": 6.361, "c": 6.36, "alpha": 92.44, "beta": 107.81, "gamma": 107.58}, "sites": [["Y", "2i", 0.0507, 0.2699, 0.3399], ["Y", "2i", 0.4412, 0.8182, 0.2215], ["B", "2i", 0.0213, 0.2388, 0.785], ["B", "2i", 0.4828, 0.2788, 0.2664], ["O", "2i", 0.0392, 0.775, 0.027], ["O", "2i", 0.0897, 0.6446, 0.3699], ["O", "2i", 0.1531, 0.1255, 0.7179], ["O", "2i", 0.3693, 0.1282, 0.3852], ["O", "2i", 0.3832, 0.7957, 0.8396], ["O", "2i", 0.4391, 0.474, 0.2573]], "relaxed_in": "r²SCAN", "starting_structure": "a guess, made by putting other elements into another crystal's structure, and relaxing or resizing it with learned potentials"}, "values": {"r²SCAN_gap_without_the_coupling_eV": 6.0, "r²SCAN_gap_with_the_coupling_eV": 6.0, "valence_top_at": "Γ", "conduction_bottom_at": "zone-boundary point k = (0.5, 0, −0.5)", "valence_spin_splitting_meV": 0, "valence_spin_splitting_coefficient_α_eV_Å": 0, "conduction_spin_splitting_meV": 0, "conduction_spin_splitting_coefficient_α_eV_Å": 0}, "ground_state": {"method": "r²SCAN", "program": "dft", "energy_above_hull_meV_per_atom": 23, "magnetic_order": "none"}, "notes_on_the_results": {"notes": ["Without the coupling, neither edge is a threefold level that lies clear of the other bands, so no split-off energy is given.", "The remaining notes are on the crystal's structure and ground state.", "The crystal lies 23 meV per atom above another structure of this formula, one from the Materials Project in space group Cmcm."]}, "run_times": {"this_property": ["r²SCAN+SOC single point with band energies (20 atoms, 48 k-points, with a search for the band edges over many further k-points): 16 s on 16 vCPUs (AMD EPYC)."]}}